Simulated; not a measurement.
{"formula": "Ga3AsSe3", "space_group": "Cm", "property": "large polarons", "method": {"name": "r²SCAN+rVV10, by Fröhlich's model and Feynman's solution of it, from the band masses, the Born charges and the vibrations at Γ, with the response to a field in r²SCAN", "program": "dft", "known_error": "In our tests on six simple semiconductors and halides, the electrons' coupling lay within 20% of the value that follows from measurements in five (listed by Devreese, arXiv:cond-mat/0004497) and was half of it in CuCl (whose measured phonon we took from memory), and holes, edges of d or f bands and compounds of Pb, Bi or Po weren't tested."}, "notes": ["Spin–orbit coupling is left out. Where an edge is made of the levels of As or Se, other than s levels, it can change that carrier's mass severalfold, and the other values change with the mass.", "Masses are in electron masses, at the polar phonons' energy from each band edge, and α is the Fröhlich coupling. The model leaves out short-range forces, which can trap a carrier whatever its α.", "Here k is in the reciprocal vectors of the cell that is given."], "caution": "Some of these results are doubtful; see the notes after them.", "structure": {"cell": {"a": 12.975, "b": 3.88, "c": 6.787, "beta": 99.2}, "sites": [["Ga", "2a", 0, 0, 0], ["Ga", "2a", 0.2313, 0, 0.7664], ["Ga", "2a", 0.4937, 0, 0.5056], ["As", "2a", 0.4231, 0, 0.8157], ["Se", "2a", 0.1821, 0, 0.0816], ["Se", "2a", 0.6821, 0, 0.5427], ["Se", "2a", 0.9213, 0, 0.3095]], "relaxed_in": "r²SCAN+rVV10", "starting_structure": "a calculated one, made by putting other elements into a structure from the Materials Project or the Crystallography Open Database and relaxing it with the learned potential PET-OMat"}, "values": {"electron_frohlich_coupling": 0.313, "electron_polaron_binding_meV": 7.8, "electron_polaron_mass_m_e": 0.13, "hole_frohlich_coupling": 0.856, "hole_polaron_binding_meV": 22, "hole_polaron_mass_m_e": 0.94, "mean_longitudinal_polar_phonon_meV": 25}, "ground_state": {"method": "r²SCAN+rVV10", "program": "dft", "energy_above_hull_meV_per_atom": 10, "magnetic_order": "none"}, "notes_on_the_results": {"notes": ["ε∞ is 7.95 and ε₀ is 11.2, and 1/ε∞ − 1/ε₀, as a mean over directions, is 0.0362. The longitudinal polar modes that screen most lie between 8 and 38 meV. One mean stands for them only roughly.", "Electrons, at Γ: the conductivity mass is 0.12, and α uses ⟨√m⟩² = 0.13. Summed over the polar modes, α is 0.31, and with a mean phonon of 25 meV the length √(ħ/2mω) is 34.7 Å. The polaron is bound by 7.8 meV, and its mass is 0.13.", "Holes, at a point near k = (0.8, 0, −0.14): the conductivity mass is 0.73, and α uses ⟨√m⟩² = 1.1. Summed over the polar modes, α is 0.86, and with a mean phonon of 26 meV the length √(ħ/2mω) is 11.7 Å. The polaron is bound by 22.4 meV, and its mass is 0.94. With the band's anisotropy, the coupling is taken to add to the polaron's mass as α = 1.38 would in a round band. By direction and band, the masses run from about 0.29 to 3.6 or more, so one mass stands for them only roughly.", "With so narrow a calculated gap, ε∞ and a light band's mass can be far off, and the polarons' values with them.", "The remaining notes are on the crystal's structure and ground state.", "At its size, the gap in r²SCAN+rVV10 is typically 20 to 40% too narrow, by our tests, and can be under half the real one."]}, "run_times": {"this_property": ["r²SCAN+rVV10 finite-difference Γ-point phonons with their ground state (7 atoms, 128 k-points): 2.1 min on 16 vCPUs (Intel Xeon).", "r²SCAN DFPT permittivity and Born charges with their ground state (7 atoms, 128 k-points, 363-point k-mesh for the density and further k-points of its own for the field's response): 86 s on 16 vCPUs (AMD EPYC).", "r²SCAN+rVV10 single point with band energies, 2 runs (7 atoms, 128 k-points): 14 s (bands at 105 k-points) and 22 s (bands at 196 k-points) on 16 vCPUs (Intel Xeon).", "Together these used 67 vCPU-minutes."]}}